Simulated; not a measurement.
{"series": "Ions by the loss of Br from SiH2BrX, in the gas", "what_changes": "the ligand X", "about": "These values are gathered from the members' own records, and the series may have further members that aren't given here. A pair of members is compared in the methods that have both. The methods disagree on it if two put it in opposite orders, each by more than any stated margin, and it's otherwise too close to tell if one is within that margin. Signs are counted likewise. A percentage is null where the mean size is within the margin. Agreement between methods doesn't show that they're right.", "quantities": [{"quantity": "the threshold at 0 K of dissociative attachment, with the electron on what is lost, in eV", "methods_and_checks": ["A threshold is the least energy that an electron has to bring for the parts at rest, with no barrier or resonance calculated, and a negative one means that the step gives out energy. Single points in PySCF, in a triple-zeta basis with diffuse functions (quadruple zeta for CCSD(T)), on ωB97X-D3(BJ) structures, with a shared spin–orbit shift and, unless the value is vertical, zero-point energy. A member may never have been made. Each ion has the lowest form that any start reached. Other isomers weren't searched for, and may lie lower. Thresholds of attachment aren't checked against measurements."], "members": [{"member": "e⁻ + SiH2FBr → SiH2F + Br⁻ (X = F)", "ωB97M-V": 0.89, "PBE0-D3(BJ)": 0.8, "r²SCAN-D4": 0.74, "B2GP-PLYP-D3(BJ)": 0.84, "CCSD(T)": 0.85}, {"member": "e⁻ + SiH2ClBr → SiH2Cl + Br⁻ (X = Cl)", "ωB97M-V": 0.73, "PBE0-D3(BJ)": 0.65, "r²SCAN-D4": 0.58, "B2GP-PLYP-D3(BJ)": 0.7, "CCSD(T)": 0.7}, {"member": "e⁻ + SiH2BrI → SiH2I + Br⁻ (X = I)", "ωB97M-V": 0.61, "PBE0-D3(BJ)": 0.53, "r²SCAN-D4": 0.45, "B2GP-PLYP-D3(BJ)": 0.58, "CCSD(T)": 0.56}], "agreement": {"margin": 0.05, "all methods": {"on_each_member's_sign": {"agree": 3, "disagree": 0}, "on_each_pair's_order": {"agree": 3, "disagree": 0}}, "PBE0-D3(BJ) against ωB97M-V": {"on_each_member's_sign": {"agree": 3, "disagree": 0}, "on_each_pair's_order": {"agree": 3, "disagree": 0}, "mean_difference": -0.0833, "mean_absolute_difference_as_percent_of_the_mean_size": 11.2, "mean_absolute_difference_in_changes_between_members_as_percent_of_their_mean_size": 3.6}, "r²SCAN-D4 against ωB97M-V": {"on_each_member's_sign": {"agree": 3, "disagree": 0}, "on_each_pair's_order": {"agree": 3, "disagree": 0}, "mean_difference": -0.153, "mean_absolute_difference_as_percent_of_the_mean_size": 20.6, "mean_absolute_difference_in_changes_between_members_as_percent_of_their_mean_size": 3.6}, "B2GP-PLYP-D3(BJ) against ωB97M-V": {"on_each_member's_sign": {"agree": 3, "disagree": 0}, "on_each_pair's_order": {"agree": 3, "disagree": 0}, "mean_difference": -0.0367, "mean_absolute_difference_as_percent_of_the_mean_size": 4.9, "mean_absolute_difference_in_changes_between_members_as_percent_of_their_mean_size": 7.1}, "CCSD(T) against ωB97M-V": {"on_each_member's_sign": {"agree": 3, "disagree": 0}, "on_each_pair's_order": {"agree": 3, "disagree": 0}, "mean_difference": -0.04, "mean_absolute_difference_as_percent_of_the_mean_size": 5.4, "mean_absolute_difference_in_changes_between_members_as_percent_of_their_mean_size": 7.1}}}, {"quantity": "the threshold at 0 K of dissociative ionisation, in eV", "methods_and_checks": ["A threshold is the least energy that an electron has to bring for the parts at rest, with no barrier or resonance calculated, and a negative one means that the step gives out energy. Single points in PySCF, in a triple-zeta basis with diffuse functions (quadruple zeta for CCSD(T)), on ωB97X-D3(BJ) structures, with a shared spin–orbit shift and, unless the value is vertical, zero-point energy. A member may never have been made. Each ion has the lowest form that any start reached. Other isomers weren't searched for, and may lie lower. The check that follows covers only the members that are marked as within it. On 16 measured thresholds of dissociative ionisation (of halomethanes, three hydrides and three carbonyls), ωB97M-V is off by a mean of 0.25 eV (2.1%), which passes the limit of 3% that was set beforehand, as do its trends."], "members": [{"member": "e⁻ + SiH2FBr → SiH2F⁺ + Br + 2 e⁻ (X = F)", "ωB97M-V": 12.07, "PBE0-D3(BJ)": 12.26, "r²SCAN-D4": 12.33, "B2GP-PLYP-D3(BJ)": 12.1, "CCSD(T)": 12.16}, {"member": "e⁻ + SiH2ClBr → SiH2Cl⁺ + Br + 2 e⁻ (X = Cl)", "ωB97M-V": 11.72, "PBE0-D3(BJ)": 11.89, "r²SCAN-D4": 11.94, "B2GP-PLYP-D3(BJ)": 11.75, "CCSD(T)": 11.81}, {"member": "e⁻ + SiH2BrI → SiH2I⁺ + Br + 2 e⁻ (X = I)", "ωB97M-V": 11.41, "PBE0-D3(BJ)": 11.53, "r²SCAN-D4": 11.57, "B2GP-PLYP-D3(BJ)": 11.38, "CCSD(T)": 11.43}], "agreement": {"margin": 0.05, "all methods": {"on_each_member's_sign": {"agree": 3, "disagree": 0}, "on_each_pair's_order": {"agree": 3, "disagree": 0}}, "PBE0-D3(BJ) against ωB97M-V": {"on_each_member's_sign": {"agree": 3, "disagree": 0}, "on_each_pair's_order": {"agree": 3, "disagree": 0}, "mean_difference": 0.16, "mean_absolute_difference_as_percent_of_the_mean_size": 1.4, "mean_absolute_difference_in_changes_between_members_as_percent_of_their_mean_size": 10.6}, "r²SCAN-D4 against ωB97M-V": {"on_each_member's_sign": {"agree": 3, "disagree": 0}, "on_each_pair's_order": {"agree": 3, "disagree": 0}, "mean_difference": 0.213, "mean_absolute_difference_as_percent_of_the_mean_size": 1.8, "mean_absolute_difference_in_changes_between_members_as_percent_of_their_mean_size": 15.2}, "B2GP-PLYP-D3(BJ) against ωB97M-V": {"on_each_member's_sign": {"agree": 3, "disagree": 0}, "on_each_pair's_order": {"agree": 3, "disagree": 0}, "mean_difference": 0.01, "mean_absolute_difference_as_percent_of_the_mean_size": 0.3, "mean_absolute_difference_in_changes_between_members_as_percent_of_their_mean_size": 9.1}, "CCSD(T) against ωB97M-V": {"on_each_member's_sign": {"agree": 3, "disagree": 0}, "on_each_pair's_order": {"agree": 3, "disagree": 0}, "mean_difference": 0.0667, "mean_absolute_difference_as_percent_of_the_mean_size": 0.6, "mean_absolute_difference_in_changes_between_members_as_percent_of_their_mean_size": 10.6}}}, {"quantity": "the threshold at 0 K of dissociative attachment, with the electron on what remains, in eV", "methods_and_checks": ["A threshold is the least energy that an electron has to bring for the parts at rest, with no barrier or resonance calculated, and a negative one means that the step gives out energy. Single points in PySCF, in a triple-zeta basis with diffuse functions (quadruple zeta for CCSD(T)), on ωB97X-D3(BJ) structures, with a shared spin–orbit shift and, unless the value is vertical, zero-point energy. A member may never have been made. Each ion has the lowest form that any start reached. Other isomers weren't searched for, and may lie lower. Thresholds of attachment aren't checked against measurements."], "members": [{"member": "e⁻ + SiH2FBr → SiH2F⁻ + Br (X = F)", "ωB97M-V": 2.57, "PBE0-D3(BJ)": 2.68, "r²SCAN-D4": 2.76, "B2GP-PLYP-D3(BJ)": 2.74, "CCSD(T)": 2.66}, {"member": "e⁻ + SiH2ClBr → SiH2Cl⁻ + Br (X = Cl)", "ωB97M-V": 2.04, "PBE0-D3(BJ)": 2.16, "r²SCAN-D4": 2.22, "B2GP-PLYP-D3(BJ)": 2.19, "CCSD(T)": 2.11}, {"member": "e⁻ + SiH2BrI → SiH2I⁻ + Br (X = I)", "ωB97M-V": 1.58, "PBE0-D3(BJ)": 1.72, "r²SCAN-D4": 1.77, "B2GP-PLYP-D3(BJ)": 1.75, "CCSD(T)": 1.64}], "agreement": {"margin": 0.05, "all methods": {"on_each_member's_sign": {"agree": 3, "disagree": 0}, "on_each_pair's_order": {"agree": 3, "disagree": 0}}, "PBE0-D3(BJ) against ωB97M-V": {"on_each_member's_sign": {"agree": 3, "disagree": 0}, "on_each_pair's_order": {"agree": 3, "disagree": 0}, "mean_difference": 0.123, "mean_absolute_difference_as_percent_of_the_mean_size": 6.0, "mean_absolute_difference_in_changes_between_members_as_percent_of_their_mean_size": 3.0}, "r²SCAN-D4 against ωB97M-V": {"on_each_member's_sign": {"agree": 3, "disagree": 0}, "on_each_pair's_order": {"agree": 3, "disagree": 0}, "mean_difference": 0.187, "mean_absolute_difference_as_percent_of_the_mean_size": 9.0, "mean_absolute_difference_in_changes_between_members_as_percent_of_their_mean_size": 1.0}, "B2GP-PLYP-D3(BJ) against ωB97M-V": {"on_each_member's_sign": {"agree": 3, "disagree": 0}, "on_each_pair's_order": {"agree": 3, "disagree": 0}, "mean_difference": 0.163, "mean_absolute_difference_as_percent_of_the_mean_size": 7.9, "mean_absolute_difference_in_changes_between_members_as_percent_of_their_mean_size": 2.0}, "CCSD(T) against ωB97M-V": {"on_each_member's_sign": {"agree": 3, "disagree": 0}, "on_each_pair's_order": {"agree": 3, "disagree": 0}, "mean_difference": 0.0733, "mean_absolute_difference_as_percent_of_the_mean_size": 3.6, "mean_absolute_difference_in_changes_between_members_as_percent_of_their_mean_size": 3.0}}}]}